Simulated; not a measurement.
{"formula": "TaVPt2", "space_group": "Cmmm", "property": "plasma frequency and Fermi velocity", "method": {"name": "r²SCAN", "program": "The DFT code and BoltzTraP2 26.3.1", "known_error": "In our tests on 28 metals, its plasma frequencies missed the measured ones by 13% in the median and were mostly too high, most of all in the magnets Fe and FeSn, at 1.7 and 2.6 times the measured."}, "notes": ["BoltzTraP2 interpolated the bands from 3614 irreducible k-points. The sums over the Fermi surface are at 300 K, without spin–orbit coupling, averaged over magnetic domains. The plasma frequency is Drude's, unscreened. All electrons are taken to have one mean free path λ, which isn't calculated. Correlations that make electrons heavier are left out.", "These are the figures of the magnetic order that is given, and can change much with that order."], "caution": "The crystal's structure or ground state is in some doubt; see the notes after the results.", "structure": {"cell": {"a": 5.56, "b": 8.01, "c": 2.757}, "sites": [["Ta", "2a", 0, 0, 0], ["V", "2b", 0.5, 0, 0], ["Pt", "4f", 0.25, 0.25, 0.5]], "relaxed_in": "r²SCAN", "starting_structure": "a calculated one from the Alexandria database"}, "values": {"plasma_frequency_eV": 4.44, "rms_fermi_velocity_1e5_m_per_s": 4.74, "resistivity_times_mean_free_path_1e-16_ohm_m2": 13.2, "lowest_plasma_frequency_eV": 4.09, "highest_plasma_frequency_eV": 4.65, "resistivity_times_mean_free_path_along_best_axis_1e-16_ohm_m2": 11.9, "resistivity_times_mean_free_path_along_worst_axis_1e-16_ohm_m2": 14.7}, "ground_state": {"method": "r²SCAN", "program": "dft", "energy_above_hull_meV_per_atom": 28, "magnetic_order": "antiferromagnetic"}, "notes_on_the_results": {"notes": ["The plasma frequency is 4.65 eV along b, 4.55 along c and 4.09 along a, with a root mean square of 4.44. On their own k-mesh, these sums have 0.52 states per eV and atom at the Fermi level.", "The resistivity times λ is 11.9 × 10⁻¹⁶ Ω m² along c, 13.3 along b and 14.7 along a, with a harmonic mean of 13.2.", "The remaining notes are on the crystal's structure and ground state.", "Only some starts reach its moments, and DFT often gives such a metal moments that the real one lacks, so this one's may not be real."]}, "run_times": {"this_property": ["r²SCAN single point with band energies, 12 runs (8 atoms, 750 k-points, spin-polarised): from 17 s (bands at 184 k-points) to 71 s (bands at 723 k-points) on 16 vCPUs, summing to 9.1 min.", "BoltzTraP2, band interpolation and Boltzmann transport, 3 runs (8 atoms, 12 bands): from 7 s (184 irreducible k-points) to 15 s (1,378 irreducible k-points) on 4 vCPUs (Intel Xeon), summing to 31 s.", "BoltzTraP2, band interpolation and Boltzmann transport (8 atoms, 12 bands, 3,614 irreducible k-points): 48 s on 32 vCPUs (AMD EPYC).", "Together these used 2.9 vCPU-hours."]}}